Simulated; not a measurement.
{"defect": "a dangling bond on Si, backed by three N", "passivant": "As in place of the Si", "place": "5.1 Å into the amorphous Si₃N₄ from interface 2, the N face, (000-1), of GaN under Si₃N₄", "stack": "Si₃N₄ on the polar faces of GaN", "series": ["one dangling bond's passivants (at H166, a dangling bond on Si, backed by three N) in a stack of Si₃N₄ on the polar faces of GaN, by the passivant", "As in place of the Si on the dangling bonds in a stack of Si₃N₄ on the polar faces of GaN", "As in place of the X (X is the site's own atom), at the dangling bond that H166 leaves in a stack of Si₃N₄ on the polar faces of Al₀.₂₅Ga₀.₇₅N, and in stacks of the same bonding, by the channel's share of Al"], "model": "The clean cell has 292 atoms and is 11.5 × 11.5 Å in the plane. It repeats 12 Å of GaN and 11 Å of amorphous Si₃N₄, with no vacuum. In the plane the GaN has r²SCAN's lattice constant (a = 3.184 Å). The film is one small network of about 3.0 g/cm³, which stands in for the glass. 10% of its atoms are H, which its band edges and permittivity leave out. Interface 1 has 13 Ga–N bonds to the film. Interface 2 has seven N–Si bonds to the film, with three threefold N atoms left unbonded to it. Both faces' bonding was chosen by counting electrons, to fill every bond and to offset the crystal's polarisation. In r²SCAN the highest filled level, which lies mostly on N in the film, is 0.4 eV over the channel's valence edge. The cell has one twofold N atom, five fourfold N atoms and one fivefold Si atom. The cell is one of 48 networks that were annealed by switching bonds under a model of springs, with 21 H atoms on chosen sorts of site. The learned potential PET-MAD relaxed the lowest, and r²SCAN chose among eight for a low energy, a clean gap, a small field in the channel and a usual density. The cell was aged until 47 anneals and pushes with PET-MAD proposed nothing that r²SCAN put 0.01 eV lower. r²SCAN then relaxed its atoms and its period. A real interface has many local structures, and this is only one.", "method": "Plane-wave PAW DFT in our DFT code, with waves that fade out about a cutoff of 510 eV and end at 561, the one k-point (¼, ¼, ¼) and 0.01 eV of Gaussian smearing. The meta-GGA r²SCAN and the screened hybrid HSE06 each relaxed all the atoms, at a fixed lattice. The learned potential PET-MAD, which knows no charge, relaxed 12 starts of the bare defect and 14 with the passivant, and proposed their forms. Rough neutral single points, and then the relaxed states' orbitals, suggested which charges could be stable with the Fermi level between about 0.2 and 4.8 eV on HSE06's scale below. No charge past ±4 was tried, nor past ±2 in a cell that differs from the clean one only by an O atom or an added H. r²SCAN relaxed the likeliest forms, and any that were built by rule, with the charge +1, 0 or −1 when bare and +2, +1, 0, −1 or −2 with the passivant. HSE06 relaxed the lowest of them, and further starts. Each charge's lowest state was then solved again with a free spin and a search for lower electronic states. A charge counts only if it stays at the defect, and its periodic images are removed by this study's own solution of Komsa and Pasquarello's model for layered dielectrics. The single points are only of the charges that HSE06 holds. So small a cell can't show a shallow level. A layer's band edges are calculated apart, in the same functional on a k-mesh, and lined up by the potential at its inner atoms. They are the bulk material's, and lack a thin layer's confinement, though a monolayer's are those of the lone sheet. A crystal's have r²SCAN's shift from spin–orbit coupling, which nothing else has, and a glass's lie in the tails of its bands. No energy has vibrations or temperature.", "known_errors": "Against 10 measured activation energies of H₂'s reaction with dangling bonds and of the H's loss, with zero-point terms, HSE06 was 0.35 eV off on average (16% of their size). That missed our marks, but beat predicting no change between like cases. The others' mean misses were: HISS 0.36 eV (17%), r²SCAN 0.39 eV (18%). At the Si and Ge of a channel, its barriers counted from H₂ in the gas were on average 0.33 eV too low (21%), and its energies to free an H atom 0.48 eV too high (18%). Some of the measured barriers count from H₂ dissolved in the oxide, which could move that first error by 0.1 eV (6%) either way. Those are all in Si, SiGe, SiC or SiO₂, and no other material's, passivant's or step's energy was checked. r²SCAN's anharmonic X–H stretches were on average 2.6% from 12 measured ones, some of them on free surfaces. That failed our check, as it did no better between like cases than predicting no change. Against 10 measured levels of dangling bonds at Si and SiC under SiO₂, HSE06 was 0.58 eV off on average (28% of the gap). That failed our check, as it did no better between like cases than predicting no change. On Si its +1/0 levels were on average 0.31 eV too low (28%), and its 0/−1 levels 0.13 eV too high (12%). On SiC those of a C adatom over a second-layer C, which may not be the measured centre, were 2.01 eV too high (62%). On the hollow site, which was tried afterwards, its +1/0 level was 0.43 eV too low (13%), and its 0/−1 level 0.92 eV too high (28%). Against 46 measured levels of main-group defects in bulk crystals, placed in the middle of such stacks' channels, HSE06 gave a value for 43, and was 0.13 eV off on average (7% of the gap). That missed our marks, but beat predicting no change between like cases. Against 24 measured levels of transition metals placed likewise, HSE06 was 0.18 eV off on average (13% of the gap). That passed our check. Against 9 measured levels in insulators, which are less surely assigned, HSE06 gave a value for 7, and was 0.54 eV off on average (8% of the insulator's calculated gap), mostly too low. That missed our marks, but beat predicting no change between like cases. Against 36 measured valence offsets at insulators, HSE06 was 0.73 eV off on average (36% of their size), mostly too low. That missed our marks, but beat predicting no change between like cases. HSE06's isotropic hyperfine couplings were a median of 22% from 9 measured ones. That missed our marks, but beat predicting no change between like cases. This stack's HSE06 barrier for holes from amorphous Si₃N₄ into GaN, at its (0001) face, is 0.10 eV (23%) over the median of 4 laboratories' measurements, which span 1.6 eV. This stack's HSE06 barrier for holes from GaN into amorphous Si₃N₄, at its (000-1) face, is 0.51 eV (11% of the latter layer's calculated gap) under the median of 2 laboratories' measurements. At the nitride's K centre (a dangling bond on Si with three N behind it), HSE06 had the neutral's spin on that Si, as measured, at 6 of 6 sites, and the measured negative U at 2 of 6 sites (with no value at 1). The mean of its two levels was 1.22 eV too low (27% of the gap). This is no independent check. A 4×4 k-mesh moved r²SCAN's formation energies of seven defects by up to 0.03 eV (about 1%) in a stack on Si that is 12 Å wide, and a Si vacancy's by 0.18 eV (about 5%) in one of 11 Å. The search for forms had one round unless the method says two, and it can miss a lower one, above all in a glass. After one round, a harder search put some charge over 0.1 eV lower in r²SCAN in 18 of 70 random defects, by 0.55 eV on average (19% of those formation energies) and up to 1.3. After two, a third round did so in 8 of 50 others, by 0.47 eV on average (23% of those formation energies) and up to 1.0. A state with fewer than two unpaired electrons had our DFT code's light search for lower electronic states, and its standard one lowered none of 180 such states. In 139 defects, VASP's r²SCAN levels on the same structures differed by 0.02 eV on average (0.8% of the first layer's HSE06 gap). In 73 cases drawn at random, a wider search from another seed found a passivated form over 0.1 eV lower in r²SCAN for 21, by up to 3.44 eV (74% of its binding energy). In 69 cases, VASP's r²SCAN binding energy on the same structures differed by 0.03 eV on average (0.5%).", "notes": ["In HSE06 the valence band of amorphous Si₃N₄ reaches into the gap of GaN, to 0.43 eV, so a level or a Fermi level under that lies in that band.", "Bare: The defect may have further levels in its own layer's wider gap, since a charge whose orbital lies in the bands of GaN can't be kept on it here.", "Bare: A level within about 1 eV of an edge of amorphous Si₃N₄ may be that of a carrier which the glass traps by itself, beside the defect.", "With the passivant: The defect may have further levels in its own layer's wider gap, since a charge whose orbital lies in the bands of GaN can't be kept on it here.", "With the passivant: At a level outside the gap of GaN, one of the two charges would in time give its carrier to those bands. It stays at the defect here, since this thin cell's gap is wider or its own atoms hold it."], "conventions": "Edges, levels and orbitals count from each functional's own valence edge of GaN, where that layer comes nearest to the bare defect. A built-in field makes that edge vary with depth, which moves any energy that changes the charge. A binding energy is what it takes to remove the passivant, and a reaction energy is negative where passivation gives energy off. A solid element has its r²SCAN structure, with rVV10 for As, a dense k-mesh, and no spin unless it's Cr, Mn, Fe, Co or Ni. An energy at an edge or at mid-gap has the Fermi level there in GaN, and each defect in its lowest held charge. Atoms keep their numbers in the clean stack, added ones follow those, and z runs across the layers. Each near atom is at its periodic image nearest the defect, so a bond may cross the cell's edge. An IAO charge is an atom's charge in our DFT code's intrinsic atomic orbitals.", "band_edges_eV": {"HSE06": {"GaN": {"valence": 0.0, "conduction": 3.21}, "amorphous Si₃N₄": {"valence": 0.43, "conduction": 4.87}}, "HISS": {"GaN": {"valence": 0.0, "conduction": 4.06}, "amorphous Si₃N₄": {"valence": 0.35, "conduction": 5.62}}, "TASK": {"GaN": {"valence": 0.0, "conduction": 3.11}, "amorphous Si₃N₄": {"valence": 0.52, "conduction": 5.03}}, "r²SCAN": {"GaN": {"valence": 0.0, "conduction": 2.36}, "amorphous Si₃N₄": {"valence": 0.5, "conduction": 4.05}}, "G₀W₀ from HSE06, in the bulk crystal, on HSE06's scale, with no like correction to the defect's levels": {"known_error": "G₀W₀'s edges aren't shown to be better than the hybrids'. It has no vertex terms or vibrations, its gap of Si is 1.41 eV, or 26% over the 1.12 measured at room temperature, and a start from r²SCAN made seven crystals' gaps 6 to 15% narrower.", "GaN": {"valence": -0.8, "conduction": 3.11}}}, "reaction_energy_at_mid-gap_eV": {"exchanging atoms with grey As and Si": {"HSE06": 0.91, "HISS": 1.0, "r²SCAN": 1.02}}, "effect on the gap of GaN": {"bare, it has a deep level in the gap; with the passivant, it has a deep level in the gap": ["HSE06", "HISS", "TASK", "r²SCAN"]}, "lowest_held_charges_as_the_Fermi_level_rises_through_that_gap": {"bare": {"HSE06": ["+1", "0", "−1"], "HISS": ["+1", "0", "−1"], "TASK": ["+1", "0", "−1"], "r²SCAN": ["+1", "0"]}, "passivated": {"HSE06": ["0", "−1"], "HISS": ["0", "−1", "−2"], "TASK": ["0", "−1", "−2"], "r²SCAN": ["0", "−1"]}}, "charge_transition_levels_eV": {"bare": {"+1/0": {"HSE06": 1.59, "HISS": 1.92, "TASK": 1.19, "r²SCAN": 0.97}, "0/−1": {"HSE06": 2.92, "HISS": 3.48, "TASK": 2.77, "r²SCAN": 2.4}}, "passivated": {"0/−1": {"HSE06": 2.81, "HISS": 3.27, "TASK": 2.36, "r²SCAN": 2.08}, "−1/−2": {"HSE06": 3.31, "HISS": 3.85, "TASK": 3.0, "r²SCAN": 2.74}}}, "agreement_of_the_functionals": {"all_give_the_reaction_with_the_elements_one_sign": true}, "bare_at_mid-gap_in_HSE06": [{"charge": "0", "net_spin_moment_mu_B": 1, "atoms": [{"atom": "Si165", "bonds_angstrom": {"N287": 1.698, "N257": 1.716, "N252": 1.752}, "bond_angles_degrees": [97.9, 104.4, 116.0], "iao_charge": 1.09, "iao_charge_in_the_clean_stack": 1.24}], "largest_move_of_a_host_atom_angstrom": {"within 5 Å": 0.03, "beyond": 0.01}, "hirshfeld_spins": {"Si165": 0.57}, "hyperfine_couplings_MHz": [{"atom": "Si165", "isotope": "Si-29", "isotropic": -834.5, "principal_values": [-959.6, -772.5, -771.2]}, {"atom": "N252", "isotope": "N-14", "isotropic": 27.3, "principal_values": [23.8, 24.0, 34.3]}, {"atom": "N287", "isotope": "N-14", "isotropic": 18.1, "principal_values": [15.4, 15.7, 23.3]}, {"atom": "N257", "isotope": "N-14", "isotropic": 12.2, "principal_values": [8.7, 9.0, 18.8]}], "localised_orbitals": [{"eV": 0.97, "spin": "up", "filling": 1.0, "share_on_the_near_atoms": 0.83, "largest_shares": {"Si165": 0.46, "N257": 0.09, "N252": 0.08}}, {"eV": 3.73, "spin": "down", "filling": 0.0, "share_on_the_near_atoms": 0.83, "largest_shares": {"Si165": 0.48}}], "included_correction_for_periodic_images_eV": 0.0}], "passivated_in_HSE06": [{"charge": "0", "net_spin_moment_mu_B": 0, "atoms": [{"atom": "As293", "bonds_angstrom": {"N287": 1.808, "N257": 1.84, "N252": 1.924}, "bond_angles_degrees": [90.3, 94.1, 104.7], "iao_charge": 0.99}], "new_bonds_angstrom": {"N252–As293": 1.92, "N257–As293": 1.84, "N287–As293": 1.81}, "largest_move_of_a_host_atom_angstrom": {"within 5 Å": 0.06, "beyond": 0.01}, "included_correction_for_periodic_images_eV": 0.0, "near_atoms_angstrom": {"As293": [0.0, 0.0, 0.0], "N287": [1.68, 0.44, -0.5], "N257": [0.62, -1.56, 0.75], "N252": [-0.25, 0.88, 1.69], "Si212": [-1.23, 2.15, 1.16], "H170": [1.36, -0.84, -2.23], "Si189": [-0.62, -1.93, 1.87], "N247": [-0.65, 2.79, -0.41], "Si233": [2.81, 0.52, 0.81], "N273": [-2.31, -1.07, 1.61], "Si225": [2.08, 1.61, -1.68], "Si210": [2.33, -2.09, 0.47], "N260": [2.15, 1.79, 1.73], "Si230": [0.95, 1.39, 2.89], "N262": [0.73, 1.87, -2.71], "Si202": [-0.7, 2.61, -2.13], "N169": [1.49, -1.65, -2.83]}}, {"charge": "−1", "net_spin_moment_mu_B": 1, "atoms": [{"atom": "As293", "bonds_angstrom": {"N287": 1.839, "N257": 1.855}, "bond_angles_degrees": [87.1], "iao_charge": 0.65}, {"atom": "Si189", "bonds_angstrom": {"N252": 1.72, "N257": 1.752, "N273": 1.767, "N248": 1.776}, "bond_angles_degrees": [104.7, 104.9, 105.9, 108.9, 114.9, 116.7], "iao_charge": 1.42, "iao_charge_in_the_clean_stack": 1.46}, {"atom": "N235", "bonds_angstrom": {"Si223": 1.688, "Si195": 1.694}, "bond_angles_degrees": [105.0], "iao_charge": -1.19, "iao_charge_in_the_clean_stack": -1.12}], "new_bonds_angstrom": {"Si189–N252": 1.72, "N257–As293": 1.85, "N287–As293": 1.84}, "broken_bonds_angstrom": {"Si189–N235": 3.07}, "largest_move_of_a_host_atom_angstrom": {"within 5 Å": 1.16, "beyond": 0.8}, "hirshfeld_spins": {"As293": 0.56}, "hyperfine_couplings_MHz": [{"atom": "As293", "isotope": "As-75", "isotropic": -10.5, "principal_values": [-260.5, -242.7, 471.7]}, {"atom": "Si189", "isotope": "Si-29", "isotropic": -28.0, "principal_values": [-30.6, -27.1, -26.2]}, {"atom": "N287", "isotope": "N-14", "isotropic": 5.1, "principal_values": [0.3, 0.5, 14.6]}, {"atom": "N252", "isotope": "N-14", "isotropic": 4.2, "principal_values": [2.5, 2.6, 7.5]}], "localised_orbitals": [{"eV": 1.99, "spin": "up", "filling": 1.0, "share_on_the_near_atoms": 0.86, "largest_shares": {"As293": 0.45, "N287": 0.11, "N257": 0.07}}, {"eV": 3.94, "spin": "down", "filling": 0.0, "share_on_the_near_atoms": 0.86, "largest_shares": {"As293": 0.47, "N287": 0.07}}], "included_correction_for_periodic_images_eV": 0.11}, {"charge": "−2", "net_spin_moment_mu_B": 0, "atoms": [{"atom": "As293", "bonds_angstrom": {"N287": 1.888, "N257": 1.911}, "bond_angles_degrees": [84.0], "iao_charge": 0.35}, {"atom": "Si189", "bonds_angstrom": {"N252": 1.716, "N257": 1.726, "N273": 1.782, "N248": 1.797}, "bond_angles_degrees": [103.2, 103.2, 106.4, 112.5, 114.3, 116.0], "iao_charge": 1.41, "iao_charge_in_the_clean_stack": 1.46}, {"atom": "N235", "bonds_angstrom": {"Si223": 1.687, "Si195": 1.694}, "bond_angles_degrees": [105.1], "iao_charge": -1.19, "iao_charge_in_the_clean_stack": -1.12}], "new_bonds_angstrom": {"Si189–N252": 1.72, "N257–As293": 1.91, "N287–As293": 1.89}, "broken_bonds_angstrom": {"Si189–N235": 3.12}, "largest_move_of_a_host_atom_angstrom": {"within 5 Å": 1.21, "beyond": 0.83}, "localised_orbitals": [{"eV": 2.79, "spin": "both", "filling": 1.0, "share_on_the_near_atoms": 0.85, "largest_shares": {"As293": 0.36, "N287": 0.09, "H170": 0.08, "Si212": 0.08}}], "included_correction_for_periodic_images_eV": 0.46}], "higher_forms_with_the_passivant": {"charge 0": {"r²SCAN": [{"eV_higher": 0.34, "net_spin_moment_mu_B": 0, "new_bonds_angstrom": {"Si189–N252": 1.72, "N257–As293": 1.8, "N287–As293": 1.76}, "broken_bonds_angstrom": {"Si189–N235": 3.01}}]}}, "charges_tried_and_not_held_with_the_passivant": {"r²SCAN": {"+2": "a hole lay in the stack's own filled states, wholly or in part", "+1": "a hole lay in the stack's own filled states, wholly or in part"}}, "run_times": ["r²SCAN relaxation in our DFT code, 5 runs (291 to 292 atoms): 60 to 187 s each on 16 vCPUs (AMD EPYC).", "search of the defect's forms with the learned potential PET-MAD, 3 runs (291 atoms): 355 to 417 s each on 16 vCPUs (AMD EPYC, Intel Xeon).", "r²SCAN single point with a search for lower states in our DFT code, 4 runs (291 to 292 atoms): 124 to 219 s each on 16 vCPUs (AMD EPYC).", "r²SCAN rough single points on the proposed forms in our DFT code, 4 runs (291 atoms): 51 to 195 s each on 16 vCPUs (AMD EPYC, AMD EPYC 9755, Intel Xeon 6975P-C).", "HSE06 relaxation in our DFT code (292 atoms): 520 s on 16 vCPUs (AMD EPYC).", "HSE06 single point with a search for lower states in our DFT code (292 atoms): 599 s on 32 vCPUs (AMD EPYC).", "HSE06 relaxation in our DFT code, 3 runs (291 atoms): 19 to 28 s each on one H200.", "HSE06 single point with a search for lower states in our DFT code, 3 runs (291 atoms): 36 to 45 s each on one H200.", "HISS single point with a search for lower states in our DFT code, 3 runs (291 atoms): 51 to 82 s each on one H200.", "HISS single point with a search for lower states in our DFT code (292 atoms): 620 s on 32 vCPUs (AMD EPYC).", "TASK single point with a search for lower states in our DFT code, 4 runs (291 to 292 atoms): 132 to 305 s each on 16 vCPUs (AMD EPYC).", "r²SCAN relaxation in our DFT code, 15 runs (291 to 292 atoms): 12 to 39 s each on one H100.", "r²SCAN single point with a search for lower states in our DFT code, 3 runs (291 atoms): 13 to 16 s each on one H100.", "HSE06 relaxation in our DFT code, 3 runs (291 atoms): 19 to 32 s each on one H100.", "HSE06 single point with a search for lower states in our DFT code, 3 runs (291 atoms): 42 to 47 s each on one H100.", "HISS single point with a search for lower states in our DFT code, 3 runs (291 atoms): 55 to 61 s each on one H100.", "TASK single point with a search for lower states in our DFT code, 3 runs (291 atoms): 13 to 17 s each on one H100.", "relaxations with a learned potential, and not DFT, 6 runs (291 atoms): 8 to 11 s each on one shared H100."]}